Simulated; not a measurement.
{"material": "amorphous SiO₂/largely crystalline HfO₂ with an oxide layer of 50% Ce and 50% Sn", "family": "dipole layers between amorphous silica and largely crystalline hafnia", "design": {"dopant": "Sn", "codopant": "Ce", "share": 50}, "added_cations_1e14_per_cm2": {"Ce": 3.63, "Sn": 3.63}, "method": "Learned potentials made this structure. NEP89 quenched the two films, and PET-MAD relaxed them, and then, with every mass set to 25 u, melted the middle of the stack at 5000 K, held it at 3200 K for 4.5 ps, cooled it to 1400 K in 9 ps and then to 100 K, and relaxed it. r²SCAN at 500 eV (PAW, Γ point, dipole correction) then relaxed it for up to 12 steps, towards 0.12 eV/Å. Atoms tagged 0 stayed where the potentials put them, and those tagged 2 moved as one body. The undoped stacks' and crystalline oxides' values were calculated beforehand in the DFT code, with the same PAW files. A threshold shift is the vacuum step of a blank, which is the same stack with a layer of HfO₂, less this stack's.", "check_against_measurements": "This method missed its check: for six elements, differences between mean shifts were 0.32 V off, where 0.25 was allowed and predicting no change gives 0.44. That supports a large change's direction, and not its size. The other quantities are unchecked. No measured shift was compared for Ce. No measured shift was compared for Sn.", "limits": "There is no silicon channel, gate metal or fixed charge, and the layer was put at the interface by hand. The potentials have no explicit long-range electrostatics. PET-MAD's energies favour large dipoles more than r²SCAN's do, so it probably exaggerates differences between layers. The slab's free faces can set its gap. The melt's height is fixed by an assumed volume for each oxide, which the added thickness mostly repeats.", "note": "This is one small glass. Its step scatters from glass to glass by 0.6 to 1.2 V, depending on the layer, so only the mean of many is a prediction. A state's shares are as the DFT code divides it among the atoms, and another division would give other shares.", "zero_of_the_shifts": "The blank only adds HfO₂ to HfO₂, which should shift nothing, yet its vacuum step lies 0.26 ± 0.05 V from that of the stack with no layer, for an unknown cause. So the zero of these shifts is unsure by about that much, and those from the blank were mostly more negative than the measured ones.", "threshold_shift_of_all_cells_V": {"mean": -0.331, "standard_error": 0.055, "cells": 119, "mean_from_the_stack_with_no_layer": -0.073}, "r2SCAN": {"vacuum_step_hafnia_less_silica_eV": -0.905, "slab_gap_eV": 1.042, "highest_filled_state_shares": {"Si": 0.0, "O": 0.94, "Hf": 0.02, "Sn": 0.01, "Ce": 0.02}, "lowest_empty_state_shares": {"Si": 0.0, "O": 0.04, "Hf": 0.0, "Sn": 0.0, "Ce": 0.95}, "threshold_shift_V": -0.623, "largest_force_left_eV_per_angstrom": 0.088, "dopants": {"Ce": {"effective_coordination_number": 5.29, "oxygen_bond_angstrom": 2.243, "share_of_its_oxygens_on_Si": 0.19, "share_of_its_oxygens_on_Hf": 0.76}, "Sn": {"effective_coordination_number": 5.04, "oxygen_bond_angstrom": 2.038, "share_of_its_oxygens_on_Si": 0.19, "share_of_its_oxygens_on_Hf": 0.62}}, "Si_O_Si_bridges": 44, "oxygens_on_one_Si": 8, "O_O_bonds": 0}, "structure_from_the_learned_potentials": {"cell_angstrom": [10.5, 10.5, 30.0], "elements": "Si O O O O O O O O O Si O Si O O Si Si Si O O O O Si O O O O O Si O O Si O O O Si Si O O O O O O O O Si O Si O O Si Si Si O Si Si Si Si O O Si O O Si O O O Si O O Si O O O Hf Hf Hf O O Hf Hf O O O O Hf O O O Hf O O Hf O O O Hf O O Hf Hf Hf O Hf O O O O Hf O Hf O O O Hf Hf O O O O Hf O Hf O Hf O O O O Hf O O O O O O O Hf O O O O Hf Hf O O Sn O O Sn Ce O O O Sn Ce O O O O O O Sn O O Ce O Ce", "tags": "101111111000101100001001001001001111110001001000101111111000110011000111211211111111222211121212121221211221222221112122212122121222112111211222111111111111111111111111", "positions_angstrom": [[8.222, 7.245, 12.753], [1.604, 3.578, 8.884], [1.356, 5.471, 10.843], [2.926, 3.483, 11.194], [7.918, 5.708, 12.327], [8.243, 9.556, 9.95], [7.107, 0.414, 12.147], [6.017, 4.763, 10.681], [5.346, 9.487, 10.776], [5.848, 6.997, 9.247], [1.526, 3.075, 7.351], [8.261, 9.441, 5.62], [8.156, 1.593, 11.722], [1.726, 1.472, 7.286], [9.426, 7.956, 11.966], [2.412, 6.69, 10.987], [8.939, 3.014, 6.266], [4.393, 4.19, 7.293], [9.164, 0.213, 7.743], [5.529, 4.785, 6.235], [4.127, 1.302, 10.722], [5.599, 0.946, 6.448], [9.341, 0.075, 6.125], [0.271, 3.216, 13.865], [7.541, 5.536, 7.804], [2.897, 3.779, 6.687], [2.047, 2.095, 16.052], [0.413, 10.182, 5.863], [8.28, 0.438, 9.063], [2.114, 7.67, 12.215], [4.138, 5.215, 8.526], [7.196, 8.347, 6.252], [2.261, 7.424, 9.534], [6.949, 8.155, 12.345], [1.828, 1.436, 12.404], [0.371, 2.256, 12.549], [1.664, 8.899, 9.568], [7.534, 3.068, 12.02], [1.435, 9.415, 8.103], [3.192, 10.084, 6.215], [8.231, 4.339, 5.563], [8.706, 1.54, 10.176], [5.116, 2.912, 7.989], [6.744, 0.899, 8.778], [8.614, 6.983, 9.793], [7.1, 5.345, 6.245], [7.702, 2.66, 7.29], [7.386, 6.855, 8.748], [2.702, 9.824, 10.404], [7.171, 6.848, 5.564], [1.537, 3.924, 10.465], [4.978, 5.742, 9.86], [3.309, 2.087, 11.904], [9.516, 1.361, 12.602], [4.214, 10.334, 10.028], [9.237, 8.366, 10.424], [6.174, 9.564, 12.161], [1.708, 10.411, 6.847], [7.702, 8.119, 7.781], [9.097, 1.572, 5.474], [6.801, 4.527, 12.115], [9.465, 1.208, 15.916], [4.488, 10.1, 8.444], [6.295, 1.896, 7.587], [0.193, 8.956, 10.156], [4.194, 2.14, 13.237], [5.653, 8.899, 6.27], [4.717, 10.113, 6.835], [10.487, 3.394, 6.777], [5.884, 4.596, 13.47], [8.164, 6.704, 15.634], [3.953, 6.202, 11.005], [4.67, 5.99, 24.526], [9.091, 7.025, 16.89], [5.323, 8.876, 15.377], [6.109, 9.494, 22.999], [2.318, 4.209, 20.343], [10.398, 3.745, 16.827], [0.97, 4.433, 18.816], [7.74, 0.851, 20.267], [2.211, 7.502, 20.433], [3.648, 5.711, 20.35], [6.303, 2.503, 20.764], [6.287, 9.627, 20.836], [2.228, 5.992, 24.474], [0.858, 2.493, 22.994], [9.921, 9.492, 24.525], [4.994, 0.743, 22.708], [8.497, 1.702, 18.36], [2.697, 7.599, 16.905], [1.294, 9.32, 20.845], [10.243, 7.743, 22.711], [5.242, 9.438, 18.966], [4.995, 7.742, 22.712], [4.518, 8.814, 17.2], [10.244, 4.243, 22.71], [10.061, 2.858, 19.028], [2.228, 2.493, 24.467], [6.403, 0.599, 18.599], [8.774, 4.241, 24.103], [6.112, 2.492, 23.004], [7.486, 4.201, 20.356], [9.921, 5.992, 24.525], [7.871, 8.013, 20.426], [6.841, 10.014, 15.905], [4.994, 4.241, 22.711], [2.27, 0.74, 22.512], [1.441, 7.245, 18.637], [0.86, 5.993, 22.999], [2.228, 9.496, 24.472], [3.522, 4.24, 24.1], [7.479, 2.495, 24.481], [7.522, 4.238, 22.518], [5.097, 9.477, 13.361], [5.147, 6.24, 19.123], [10.24, 6.113, 18.259], [7.522, 0.748, 22.518], [6.077, 4.403, 18.812], [7.521, 7.742, 22.518], [4.669, 9.492, 24.523], [3.522, 0.741, 24.097], [8.837, 9.747, 20.252], [6.108, 5.991, 23.001], [3.706, 3.997, 15.476], [3.523, 7.741, 24.101], [7.479, 9.496, 24.472], [7.439, 2.72, 15.341], [2.272, 4.244, 22.513], [3.83, 10.486, 15.219], [8.774, 7.742, 24.101], [9.922, 2.491, 24.523], [10.243, 0.742, 22.707], [1.628, 9.299, 17.032], [9.366, 7.015, 19.758], [4.67, 2.49, 24.526], [3.997, 8.073, 19.742], [0.9, 2.591, 20.743], [7.398, 1.196, 16.699], [7.479, 5.993, 24.474], [8.833, 2.571, 20.659], [6.598, 6.02, 20.849], [2.272, 7.742, 22.517], [0.859, 9.492, 22.998], [8.775, 0.742, 24.102], [1.482, 5.968, 16.476], [4.245, 6.184, 17.372], [1.997, 4.085, 16.777], [5.399, 2.2, 16.6], [8.68, 7.414, 14.284], [0.808, 0.465, 16.407], [2.568, 9.334, 13.551], [3.231, 3.66, 18.32], [8.884, 4.578, 18.969], [8.164, 5.07, 15.406], [9.343, 3.24, 15.242], [4.85, 2.414, 18.949], [3.484, 2.522, 20.592], [6.546, 7.792, 18.881], [3.416, 7.881, 14.993], [0.753, 1.279, 18.348], [3.792, 0.39, 19.05], [1.128, 5.884, 20.974], [3.894, 1.933, 15.209], [6.523, 7.02, 15.662], [0.325, 3.13, 11.179], [2.003, 0.71, 20.143], [1.059, 10.214, 14.51], [5.806, 4.664, 15.571]]}, "structure_after_r2SCAN": {"cell_angstrom": [10.5, 10.5, 30.0], "elements": "Si O O O O O O O O O Si O Si O O Si Si Si O O O O Si O O O O O Si O O Si O O O Si Si O O O O O O O O Si O Si O O Si Si Si O Si Si Si Si O O Si O O Si O O O Si O O Si O O O Hf Hf Hf O O Hf Hf O O O O Hf O O O Hf O O Hf O O O Hf O O Hf Hf Hf O Hf O O O O Hf O Hf O O O Hf Hf O O O O Hf O Hf O Hf O O O O Hf O O O O O O O Hf O O O O Hf Hf O O Sn O O Sn Ce O O O Sn Ce O O O O O O Sn O O Ce O Ce", "tags": "101111111000101100001001001001001111110001001000101111111000110011000111211211111111222211121212121221211221222221112122212122121222112111211222111111111111111111111111", "positions_angstrom": [[8.207, 7.204, 12.774], [1.604, 3.578, 8.884], [1.35, 5.379, 10.863], [2.93, 3.388, 11.188], [7.874, 5.689, 12.296], [8.256, 9.556, 9.95], [7.059, 0.393, 12.141], [6.012, 4.733, 10.644], [5.39, 9.403, 10.745], [5.848, 6.997, 9.247], [1.526, 3.075, 7.351], [8.261, 9.441, 5.62], [8.124, 1.556, 11.713], [1.726, 1.472, 7.286], [9.375, 7.963, 11.979], [2.378, 6.616, 10.949], [8.939, 3.014, 6.266], [4.393, 4.19, 7.293], [9.164, 0.213, 7.743], [5.529, 4.785, 6.235], [4.124, 1.204, 10.726], [5.599, 0.946, 6.448], [9.341, 0.075, 6.125], [0.226, 3.089, 13.864], [7.541, 5.536, 7.804], [2.897, 3.779, 6.687], [1.968, 1.866, 16.017], [0.413, 10.182, 5.863], [8.28, 0.438, 9.063], [2.028, 7.591, 12.162], [4.138, 5.215, 8.526], [7.196, 8.347, 6.252], [2.198, 7.328, 9.485], [6.918, 8.146, 12.493], [1.815, 1.345, 12.38], [0.356, 2.148, 12.536], [1.66, 8.828, 9.546], [7.531, 3.042, 12.029], [1.435, 9.415, 8.103], [3.192, 10.084, 6.215], [8.231, 4.339, 5.563], [8.69, 1.544, 10.172], [5.116, 2.912, 7.989], [6.744, 0.899, 8.778], [8.609, 6.972, 9.796], [7.1, 5.345, 6.245], [7.702, 2.66, 7.29], [7.386, 6.855, 8.748], [2.734, 9.694, 10.396], [7.171, 6.848, 5.564], [1.536, 3.841, 10.476], [4.979, 5.734, 9.85], [3.294, 1.983, 11.894], [9.483, 1.275, 12.576], [4.23, 10.244, 10.032], [9.23, 8.354, 10.428], [6.137, 9.536, 12.174], [1.708, 10.411, 6.847], [7.702, 8.119, 7.781], [9.097, 1.572, 5.474], [6.775, 4.494, 12.088], [9.319, 1.012, 15.83], [4.488, 10.1, 8.444], [6.295, 1.896, 7.587], [0.199, 8.902, 10.158], [4.18, 2.003, 13.227], [5.653, 8.899, 6.27], [4.717, 10.113, 6.835], [10.487, 3.394, 6.777], [5.811, 4.545, 13.402], [8.111, 6.488, 15.572], [3.938, 6.187, 10.986], [4.538, 5.739, 24.418], [8.973, 6.745, 16.89], [5.247, 8.656, 15.25], [5.977, 9.242, 22.892], [2.207, 3.959, 20.244], [10.282, 3.494, 16.744], [0.871, 4.201, 18.699], [7.609, 0.605, 20.175], [2.107, 7.249, 20.324], [3.526, 5.469, 20.234], [6.174, 2.253, 20.659], [6.138, 9.374, 20.722], [2.097, 5.741, 24.367], [0.727, 2.242, 22.887], [9.789, 9.241, 24.418], [4.862, 0.492, 22.601], [8.345, 1.497, 18.275], [2.622, 7.342, 16.757], [1.205, 9.072, 20.731], [10.111, 7.492, 22.604], [5.125, 9.188, 18.833], [4.864, 7.49, 22.605], [4.424, 8.556, 17.066], [10.113, 3.992, 22.602], [9.939, 2.608, 18.922], [2.097, 2.242, 24.36], [6.283, 0.35, 18.496], [8.643, 3.99, 23.996], [5.98, 2.241, 22.897], [7.368, 3.941, 20.269], [9.789, 5.741, 24.418], [7.714, 7.779, 20.337], [6.755, 9.782, 15.822], [4.863, 3.99, 22.604], [2.138, 0.489, 22.405], [1.355, 7.038, 18.502], [0.728, 5.742, 22.892], [2.097, 9.245, 24.365], [3.39, 3.989, 23.993], [7.348, 2.244, 24.374], [7.391, 3.987, 22.411], [4.994, 9.468, 13.31], [5.052, 5.983, 19.028], [10.124, 5.897, 18.277], [7.39, 0.496, 22.412], [5.98, 4.147, 18.711], [7.39, 7.491, 22.41], [4.538, 9.24, 24.416], [3.391, 0.489, 23.99], [8.691, 9.5, 20.13], [5.977, 5.74, 22.894], [3.618, 3.77, 15.41], [3.392, 7.49, 23.994], [7.347, 9.244, 24.365], [7.304, 2.543, 15.269], [2.14, 3.993, 22.406], [3.702, 10.273, 15.211], [8.642, 7.49, 23.994], [9.791, 2.24, 24.416], [10.111, 0.49, 22.6], [1.485, 8.987, 16.631], [9.244, 6.783, 19.747], [4.538, 2.238, 24.419], [3.879, 7.818, 19.593], [0.774, 2.357, 20.617], [7.282, 0.976, 16.601], [7.348, 5.742, 24.367], [8.718, 2.313, 20.57], [6.463, 5.771, 20.737], [2.14, 7.491, 22.41], [0.728, 9.241, 22.89], [8.643, 0.491, 23.995], [1.475, 5.716, 16.297], [4.254, 5.907, 17.21], [1.872, 3.842, 16.693], [5.299, 1.949, 16.532], [8.724, 7.262, 14.298], [0.67, 0.261, 16.288], [2.41, 9.182, 13.58], [3.126, 3.438, 18.235], [8.793, 4.343, 18.919], [8.093, 4.87, 15.291], [9.215, 3.048, 15.155], [4.743, 2.16, 18.841], [3.357, 2.252, 20.496], [6.432, 7.54, 18.768], [3.396, 7.637, 14.852], [0.615, 0.984, 18.242], [3.666, 0.142, 18.91], [0.999, 5.637, 20.838], [3.806, 1.716, 15.16], [6.475, 6.819, 15.547], [0.325, 3.034, 11.173], [1.904, 0.475, 20.064], [0.876, 10.249, 14.336], [5.673, 4.516, 15.512]]}, "run_times": ["melt and quench of 2 cells with the learned potential PET-MAD, 64 runs (168 atoms): 2,200 to 5,643 s each on 4 vCPUs (AMD EPYC, Intel Xeon).", "r²SCAN relaxation, 127 runs (168 atoms): 482 to 7,716 s each on 16 vCPUs (AMD EPYC, Intel Xeon).", "HSE06 single point, 4 runs (168 atoms): 494 to 1,278 s each on 16 vCPUs (AMD EPYC, Intel Xeon)."]}